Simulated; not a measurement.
{"formula": "ScBr3", "space_group": "R-3", "property": "Seebeck coefficient against doping and temperature", "of": {"carriers": "electrons"}, "method": {"name": "Boltzmann equation at a constant relaxation time, on r²SCAN's bands with spin–orbit coupling and without rVV10", "program": "The DFT code and BoltzTraP2 26.3.1", "known_error": "In our only tests with gaps over 1 eV in r²SCAN, on three oxides and TiCoSb, whose gaps reach 2.2 eV, it fell short of all 14 measured coefficients, typically by a third."}, "notes": ["BoltzTraP2 interpolated the bands from 146 k-points that symmetry leaves distinct, and misses further points near the edges by about 2 meV.", "Each mass is that of one parabolic band with as many electrons and the same conductivity or Seebeck coefficient.", "The values without an axis are for grains of all orientations side by side.", "While one sign of carrier conducts, the coefficient depends on how the relaxation time changes with energy, and not on its length. The second set of values has scattering in proportion to the density of states, which in doped crystals missed measurements by more, nearly always falling short, and sometimes had the wrong sign.", "Doping only moves the Fermi level in the static crystal's bands, which is crude at 10²¹ per cm³. Phonon drag and polarons are left out, and whether the crystal can be so doped or so heated isn't calculated.", "The remaining notes are on the crystal's structure and ground state.", "The gap of a halide in r²SCAN+rVV10 is typically 25 to 35% too narrow, by our tests."], "caution": "Some of these results are doubtful; see the notes after them.", "values": {"net_doping_per_cm3": [1e+18, 1e+19, 1e+20, 1e+21], "seebeck_coefficient_microvolt_per_K": {"300 K": [-771, -573, -375, -180], "600 K": [-822, -623, -425, -225], "900 K": [-841, -643, -444, -244]}, "seebeck_coefficient_with_scattering_by_density_of_states_microvolt_per_K": {"300 K": [-736, -537, -341, -155], "600 K": [-815, -617, -419, -224], "900 K": [-847, -649, -450, -252]}, "seebeck_coefficient_by_axis_microvolt_per_K": {"a": {"300 K": [-773, -575, -377, -183], "600 K": [-824, -625, -427, -227], "900 K": [-843, -644, -446, -246]}, "c": {"300 K": [-752, -553, -355, -155], "600 K": [-797, -599, -400, -200], "900 K": [-822, -623, -424, -224]}}, "conductivity_over_relaxation_time_1e18_per_ohm_m_s": {"300 K": [0.007, 0.07, 0.69, 6.4], "600 K": [0.005, 0.05, 0.49, 4.7], "900 K": [0.0039, 0.038, 0.38, 3.7]}, "conductivity_over_relaxation_time_by_axis_1e18_per_ohm_m_s": {"a": {"300 K": [0.0095, 0.095, 0.94, 8.7], "600 K": [0.0069, 0.069, 0.68, 6.5], "900 K": [0.0054, 0.054, 0.53, 5.1]}, "c": {"300 K": [0.002, 0.02, 0.2, 1.7], "600 K": [0.0012, 0.012, 0.12, 1.1], "900 K": [0.00082, 0.0082, 0.081, 0.75]}}, "fermi_level_above_the_conduction_band_bottom_eV": {"300 K": [-0.18, -0.12, -0.06, 0.01], "600 K": [-0.41, -0.29, -0.17, -0.04], "900 K": [-0.65, -0.47, -0.29, -0.1]}, "conductivity_mass_in_electron_masses": {"300 K": [4.0, 4.0, 4.1, 4.4], "600 K": [5.7, 5.7, 5.7, 6.0], "900 K": [7.3, 7.3, 7.4, 7.7]}, "seebeck_mass_in_electron_masses": {"300 K": [8.6, 8.6, 8.6, 8.1], "600 K": [6.3, 6.3, 6.3, 6.0], "900 K": [4.9, 4.9, 4.9, 4.6]}, "highest_power_factor_over_relaxation_time_1e10_W_per_m_K2_s": {"300 K": 21, "600 K": 24, "900 K": 22}, "doping_at_that_power_factor_per_cm3": {"300 K": 1e+21, "600 K": 1e+21, "900 K": 1e+21}, "seebeck_coefficient_at_that_power_factor_microvolt_per_K": {"300 K": -180, "600 K": -225, "900 K": -244}, "gap_of_these_bands_eV": 3.13}, "structure": {"cell": {"a": 6.655, "c": 18.726}, "sites": [["Sc", "6c", 0, 0, 0.1664], ["Br", "18f", 0.0007, 0.3504, 0.4187]], "relaxed_in": "r²SCAN+rVV10", "starting_structure": "a calculated one from the Materials Cloud three-dimensional crystals database, as copied in the data set Massive Atomic Diversity"}, "ground_state": {"method": "r²SCAN+rVV10", "program": "dft", "energy_above_hull_meV_per_atom": 0, "magnetic_order": "none"}, "notes_on_the_results": {"notes": ["The bands have a gap of 3.13 eV, against a gap of 3.28 eV without spin–orbit coupling.", "Within 0.3 eV of their bottom, the conduction bands have minima at the zone-boundary point k = (0.5, 0, 0.5) (3 valleys) and at a point near k = (0.35, 0.35, 0.08) (2 valleys, 0.27 eV higher). Here k is in the reciprocal axes of the conventional cell. Valleys with a barrier of under 15 meV between them count as one.", "The highest power factor is sought among the dopings of 10¹⁷ to 10²¹ per cm³ that give the coefficient the carriers' own sign, and leave the Fermi level within 0.5 eV of the gap. At 300, 600 and 900 K it is still rising at one of those limits."]}, "run_times": {"this_property": ["r²SCAN single point, 2 runs (8 atoms): 5 s (50 k-points) and 8 s (196 k-points) on 4 vCPUs (AMD EPYC).", "r²SCAN single point with band energies, 3 runs (8 atoms, 50 k-points): from 7 s (bands at 45 k-points) to 11 s (bands at 64 k-points) on 4 vCPUs (AMD EPYC), summing to 26 s.", "r²SCAN+SOC single point with band energies, 2 runs (8 atoms, 50 k-points): 12 s (bands at 35 k-points) and 26 s (bands at 151 k-points) on 16 vCPUs (Intel Xeon).", "BoltzTraP2, band interpolation and Boltzmann transport (8 atoms, 13 bands, 146 irreducible k-points): 5 s on 4 vCPUs (AMD EPYC).", "BoltzTraP2, band interpolation and search for valleys (8 atoms, 13 bands, 146 irreducible k-points): 2 s on 4 vCPUs (AMD EPYC).", "Together these used 13 vCPU-minutes."]}}